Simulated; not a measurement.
{"formula": "MgZrAgIn", "space_group": "Pmmm", "property": "optical response and colour of a metal", "method": {"name": "r²SCAN", "program": "dft", "known_error": "In our tests on 21 metals, its reflectance near 633 nm missed the measured one by 4 percentage points in the median, but by 19 to 28 in copper, TiN and AuAl₂, and in an earlier test by 38 in VN."}, "notes": ["The spectrum is that of independent particles, without local fields or spin–orbit coupling. The free electrons' damping isn't calculated, but taken as 0.1 eV. The transitions between bands are smeared by 0.1 eV, and their lifetimes, which would smooth peaks and dips, are left out.", "A reflectance is a flat surface's at normal incidence, and the colour is that of its mirror reflection in daylight. They and ε are means over polarisations. The film is free-standing and has that mean ε, and the sunlight is AM1.5G. The sphere is far smaller than the wavelength, and a value for a range is a mean over photon energy. The dip is the lowest clear local minimum from 390 to 750 nm, and its place is only rough.", "r²SCAN puts the filled d bands of Ag too high, so any transitions from them begin too low, in a true metal by some tenths of an eV.", "The lowest plasmon is taken as the first energy at which ε₁ rises through zero with an ε₂ under 2, or under 5 if that zero is sharp. The strongest peak of energy loss can lie far higher. Over 8 eV ε₁ often grazes zero, so the plasmon can be many eV wide, and another zero could have counted. Its energy hasn't been tested against measurement."], "values": {"unscreened_plasma_energy_of_free_electrons_eV": 4.26, "least_unscreened_plasma_energy_over_polarisations_eV": 3.46, "polarisation_of_plasmon_and_onset": "along a", "lowest_plasmon_eV": 12.82, "interband_onset_eV": null, "reflectance_percent": {"450 nm": 37, "550 nm": 44, "633 nm": 45, "650 nm": 46}, "permittivity_at_633_nm": {"ε1": 2.3, "ε2": 11}, "dip_in_reflectance": {"wavelength_nm": 450, "reflectance_percent": 37}, "interband_ε2": {"0.5 eV": 44, "0.75 eV": 29, "1 eV": 21, "1.25 eV": 18, "1.5 eV": 14, "2 eV": 11, "3 eV": 12, "5 eV": 11}, "colour_CIELAB": {"L*": 72, "a*": 0, "b*": 7, "C*": 7}, "sunlight_absorbed_by_an_opaque_piece_percent": 48, "daylight_through_a_10_nm_film_percent": 37, "width_of_hyperbolic_range_eV": 0.0, "absorption_of_a_small_sphere_in_water_um2_per_um3": {"400 to 700 nm": 17, "700 to 1350 nm": 7.7}, "mean_interband_ε2_from_800_to_2500_nm": 24}, "structure": {"cell": {"a": 4.072, "b": 4.359, "c": 4.635}, "sites": [["Mg", "1a", 0, 0, 0], ["Zr", "1g", 0, 0.5, 0.5], ["Ag", "1f", 0.5, 0.5, 0], ["In", "1d", 0.5, 0, 0.5]], "relaxed_in": "r²SCAN", "starting_structure": "a calculated one from the Alexandria database"}, "ground_state": {"method": "r²SCAN", "program": "dft", "energy_above_hull_meV_per_atom": 105, "magnetic_order": "none"}, "notes_on_the_results": {"notes": ["The free electrons' plasma energy is 4.26 eV (5.0 along a, 4.2 along b and 3.5 along c). The plasmon is given for light polarised along a, where the crystal conducts best. That polarisation's ε₁ first rises through zero at 2.45 eV, but with an ε₂ of 6.1 that is too damped to count as a plasmon. The lowest zero that is sharp, or has little loss, is the plasmon at 12.82 eV.", "Up to 8 eV, the mean ε₂ of the transitions between bands has a local peak of 13 at 3.8 eV. For light polarised along a, the ε₂ of the transitions between bands is already over 1 at 0.3 eV, the lowest energy that is looked at, so no onset is given. A clear window, in which it stays under 1 just above the plasmon, is looked for only where the plasmon lies under 5 eV.", "At 633 nm, by axis, ε is −5.6 + 9.6i along a, 3.9 + 11i along b and 8.4 + 12i along c. Depending on the polarisation, it reflects 57% along a, 38% along b and 40% along c, a contrast of 19 points.", "Between 0.5 and 5 eV, a small sphere of it in water absorbs with its most prominent peak at 2.38 eV, where its cross-section for each volume is 20 μm² per μm³ and ε is −0.83 + 6.3i for the polarisation that absorbs most. By 5 eV that cross-section has risen further, to 47. The sphere's plasmon needs ε₁ near −3.5 and a small ε₂.", "From 1.14 eV to 2.44 eV, ε₁ is negative for one polarisation and positive for another, and that is the widest of several such stretches. But to count as hyperbolic it has to be larger in size than ε₂ in both, and no such range is 0.05 eV wide. Within that stretch it comes nearest at 1.87 eV, where ε is −6.6 + 10i along a, 2.5 + 11i along b and 7.4 + 12i along c."]}, "run_times": {"this_property": ["r²SCAN single point with independent-particle optics (4 atoms, 720 k-points, 360-point k-mesh for the optics, 59 bands, k·p interpolation between the k-points): 48 s on 4 vCPUs (Intel Xeon)."]}}